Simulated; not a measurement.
{"material": "amorphous SiO₂/largely crystalline HfO₂ with an oxide layer of Lu, at 3.6×10¹⁴ cations/cm²", "family": "thinner and thicker dipole layers between amorphous silica and largely crystalline hafnia", "design": {"dopant": "Lu", "codopant": null, "share": 50, "cations": 4}, "added_cations_1e14_per_cm2": {"Lu": 3.63}, "method": "Learned potentials made this structure. NEP89 quenched the two films, and PET-MAD relaxed them, and then, with every mass set to 25 u, melted the middle of the stack at 5000 K, held it at 3200 K for 4.5 ps, cooled it to 1400 K in 9 ps and then to 100 K, and relaxed it. r²SCAN at 500 eV (PAW, Γ point, dipole correction) then relaxed it for up to 12 steps, towards 0.12 eV/Å. Atoms tagged 0 stayed where the potentials put them, and those tagged 2 moved as one body. The undoped stacks' and crystalline oxides' values were calculated beforehand in the DFT code, with the same PAW files. A threshold shift is the vacuum step of a blank, which is the same stack with a layer of HfO₂, less this stack's. The blank's layer has as many cations as this one. What HSE06 adds to the blank is taken from a blank with eight. No cell was tested for whether bonds still join the silica to the hafnia.", "check_against_measurements": "At this dose the method failed its check. With La, Al and Y, mean shifts from the blank were 0.165 V off, where predicting no shift gives 0.166, though the three came out in the measured order. From the stack with no layer, which wasn't the check's zero, they were 0.05 V off. The measured values were interpolated or scaled from other doses, and the other elements and quantities are unchecked at this one. No measured shift was compared for Lu.", "limits": "There is no silicon channel, gate metal or fixed charge, and the layer was put at the interface by hand. The potentials have no explicit long-range electrostatics. PET-MAD's energies favour large dipoles more than r²SCAN's do, so it probably exaggerates differences between layers. The slab's free faces can set its gap. The melt's height is fixed by an assumed volume for each oxide, which the added thickness mostly repeats.", "note": "This is one small glass. Its step scatters from glass to glass by 0.6 to 1.2 V, depending on the layer, so only the mean of many is a prediction. A state's shares are as the DFT code divides it among the atoms, and another division would give other shares.", "zero_of_the_shifts": "The blank only adds HfO₂ to HfO₂, which should shift nothing, yet its vacuum step lies 0.21 ± 0.05 V from that of the stack with no layer, for an unknown cause. So the zero of these shifts is unsure by about that much, and those from the blank were mostly more negative than the measured ones. This layer's mean shift is negative from the blank and positive from the stack with no layer, so the calculation doesn't show which way it moves a threshold.", "threshold_shift_of_all_cells_V": {"mean": -0.047, "standard_error": 0.087, "cells": 128, "mean_from_the_stack_with_no_layer": 0.166}, "r2SCAN": {"vacuum_step_hafnia_less_silica_eV": -2.087, "slab_gap_eV": 3.996, "highest_filled_state_shares": {"O": 0.91, "Si": 0.02, "Hf": 0.0, "Lu": 0.06}, "lowest_empty_state_shares": {"O": 0.39, "Si": 0.0, "Hf": 0.61, "Lu": 0.0}, "threshold_shift_V": 1.17, "largest_force_left_eV_per_angstrom": 0.068, "dopants": {"Lu": {"effective_coordination_number": 5.09, "oxygen_bond_angstrom": 2.189, "share_of_its_oxygens_on_Si": 0.5, "share_of_its_oxygens_on_Hf": 0.75}}, "Si_O_Si_bridges": 42, "oxygens_on_one_Si": 12, "O_O_bonds": 0}, "structure_from_the_learned_potentials": {"cell_angstrom": [10.5, 10.5, 28.0], "elements": "O Si O O O O O O Si Si O O O Si O O O Si O O Si O O O Si Si O Si Si Si Si O O O O O O Si Si O Si O Si O O O O O Si Si O O O Si O O O Si O O Si O Si O O Si Si O O O O O Hf O O O Hf O O O O O O O O O Hf O Hf O O O O O O O Hf O O O O O Hf O Hf O O O Hf O Hf Hf Hf O O O Hf O Hf Hf O O O Hf Hf O Hf O Hf O O Hf O O O Hf O Hf Hf Hf O Hf O O O Lu O Lu O O Lu O O Lu", "tags": "1100001100011111010100011011000110001000100101011100010010010101011010002121112222112222121221221112211112122222121211112112212221221111121221111111111111", "positions_angstrom": [[8.94, 3.955, 11.985], [0.732, 1.227, 9.495], [7.84, 9.416, 5.85], [8.157, 5.403, 7.639], [1.144, 0.239, 6.097], [3.814, 4.537, 5.837], [6.346, 8.486, 10.38], [6.683, 0.743, 9.921], [5.002, 1.686, 6.372], [2.759, 5.348, 6.8], [5.724, 2.92, 5.626], [3.523, 1.522, 11.759], [4.3, 10.114, 10.027], [4.148, 4.132, 14.43], [7.53, 6.198, 11.217], [5.65, 7.225, 12.602], [7.448, 3.324, 9.148], [8.91, 5.411, 11.307], [1.737, 1.59, 8.219], [3.026, 9.511, 12.271], [8.158, 5.497, 6.012], [0.932, 2.723, 5.899], [3.029, 6.828, 6.218], [9.431, 5.147, 9.807], [9.85, 8.215, 11.984], [9.995, 9.21, 8.902], [10.036, 8.537, 10.388], [10.327, 2.98, 11.997], [6.322, 9.556, 6.416], [4.019, 7.942, 6.834], [8.679, 4.283, 8.69], [5.241, 5.964, 10.213], [9.887, 6.504, 12.05], [1.177, 5.092, 6.699], [6.14, 9.698, 8.034], [0.122, 8.522, 5.854], [9.914, 1.719, 12.896], [4.744, 5.787, 8.696], [5.435, 4.437, 6.081], [9.903, 0.354, 8.952], [6.158, 7.022, 11.097], [5.652, 0.36, 5.756], [0.051, 3.935, 6.476], [4.452, 3.717, 12.879], [9.838, 3.474, 7.871], [5.34, 2.878, 10.498], [8.956, 8.503, 7.89], [1.691, 0.246, 10.396], [3.145, 0.108, 11.074], [6.245, 2.216, 9.319], [4.578, 7.365, 8.27], [5.369, 8.294, 6.002], [9.338, 4.465, 5.523], [3.212, 8.967, 13.762], [8.583, 6.984, 5.612], [2.973, 9.179, 6.743], [0.204, 2.422, 10.454], [1.333, 9.26, 6.7], [5.412, 1.902, 7.917], [0.954, 4.027, 12.48], [9.041, 8.372, 6.268], [1.8, 0.42, 17.605], [1.845, 1.586, 6.599], [8.66, 9.108, 12.528], [5.596, 4.886, 7.643], [4.883, 2.399, 11.993], [5.863, 9.842, 9.616], [3.397, 1.702, 6.189], [0.601, 8.236, 13.095], [3.217, 5.222, 8.382], [0.969, 8.95, 8.257], [6.674, 5.241, 5.382], [6.505, 7.766, 22.192], [7.4, 2.144, 15.148], [10.461, 6.027, 22.565], [1.231, 5.796, 17.973], [8.09, 9.378, 16.487], [1.094, 2.794, 17.728], [2.403, 9.523, 22.612], [5.208, 9.515, 22.561], [2.722, 4.268, 20.788], [0.002, 4.279, 20.602], [1.584, 8.167, 17.07], [4.087, 2.735, 15.282], [2.404, 6.018, 22.606], [7.977, 0.769, 20.801], [6.503, 0.766, 22.188], [7.649, 9.52, 22.618], [10.447, 4.28, 18.447], [0.008, 0.77, 20.605], [0.846, 6.437, 15.209], [10.453, 2.53, 22.556], [2.727, 0.768, 20.797], [6.969, 8.557, 17.943], [5.258, 7.76, 20.603], [7.98, 7.773, 20.807], [3.191, 9.533, 16.993], [2.696, 4.854, 14.678], [5.184, 5.303, 14.908], [5.251, 4.265, 20.595], [2.397, 2.522, 22.607], [3.944, 9.194, 18.808], [5.421, 7.279, 14.542], [8.842, 0.716, 17.251], [3.053, 2.288, 17.172], [0.01, 7.784, 20.612], [7.165, 7.415, 15.465], [7.974, 4.274, 20.795], [3.842, 6.017, 21.078], [7.644, 2.52, 22.607], [9.092, 6.023, 21.091], [1.254, 4.272, 22.185], [2.546, 6.087, 16.407], [5.257, 0.762, 20.6], [9.912, 9.486, 18.897], [5.206, 6.011, 22.557], [5.289, 7.643, 18.502], [6.326, 5.875, 18.111], [0.169, 7.632, 18.478], [0.486, 8.459, 15.147], [5.202, 2.518, 22.554], [9.324, 6.105, 18.915], [7.011, 10.122, 15.111], [1.26, 7.773, 22.195], [1.254, 0.772, 22.19], [4.161, 7.539, 16.603], [3.843, 9.519, 21.084], [7.649, 6.016, 22.616], [9.087, 2.523, 21.082], [6.364, 3.122, 17.703], [10.459, 9.531, 22.576], [3.838, 2.519, 21.077], [3.885, 2.587, 18.914], [9.102, 4.304, 16.889], [9.615, 9.84, 15.087], [8.008, 2.577, 16.901], [2.198, 9.574, 14.937], [6.5, 4.267, 22.183], [0.002, 0.881, 18.462], [9.096, 9.523, 21.096], [2.728, 7.771, 20.8], [5.006, 4.348, 18.499], [3.98, 6.101, 19.035], [3.459, 4.391, 17.135], [9.322, 2.558, 18.96], [5.485, 1.038, 14.855], [4.655, 9.327, 14.428], [8.425, 0.454, 13.549], [4.234, 0.668, 16.666], [9.53, 7.805, 16.782], [1.416, 5.907, 13.23], [5.933, 1.475, 12.811], [3.166, 7.338, 13.883], [8.023, 6.202, 16.984]]}, "structure_after_r2SCAN": {"cell_angstrom": [10.5, 10.5, 28.0], "elements": "O Si O O O O O O Si Si O O O Si O O O Si O O Si O O O Si Si O Si Si Si Si O O O O O O Si Si O Si O Si O O O O O Si Si O O O Si O O O Si O O Si O Si O O Si Si O O O O O Hf O O O Hf O O O O O O O O O Hf O Hf O O O O O O O Hf O O O O O Hf O Hf O O O Hf O Hf Hf Hf O O O Hf O Hf Hf O O O Hf Hf O Hf O Hf O O Hf O O O Hf O Hf Hf Hf O Hf O O O Lu O Lu O O Lu O O Lu", "tags": "1100001100011111010100011011000110001000100101011100010010010101011010002121112222112222121221221112211112122222121211112112212221221111121221111111111111", "positions_angstrom": [[8.874, 3.933, 11.96], [0.716, 1.242, 9.473], [7.84, 9.416, 5.85], [8.157, 5.403, 7.639], [1.144, 0.239, 6.097], [3.814, 4.537, 5.837], [6.319, 8.495, 10.354], [6.707, 0.746, 9.911], [5.002, 1.686, 6.372], [2.759, 5.348, 6.8], [5.724, 2.92, 5.626], [3.499, 1.515, 11.75], [4.29, 10.172, 9.962], [4.131, 4.156, 14.28], [7.473, 6.198, 11.227], [5.543, 7.274, 12.537], [7.448, 3.324, 9.148], [8.844, 5.398, 11.302], [1.737, 1.59, 8.219], [3.035, 9.46, 12.149], [8.158, 5.497, 6.012], [0.932, 2.723, 5.899], [3.029, 6.828, 6.218], [9.403, 5.161, 9.814], [9.79, 8.195, 11.928], [9.995, 9.21, 8.902], [10.023, 8.494, 10.352], [10.278, 2.98, 11.924], [6.322, 9.556, 6.416], [4.019, 7.942, 6.834], [8.679, 4.283, 8.69], [5.202, 5.959, 10.219], [9.815, 6.49, 12.051], [1.177, 5.092, 6.699], [6.14, 9.698, 8.034], [0.122, 8.522, 5.854], [9.895, 1.698, 12.799], [4.744, 5.787, 8.696], [5.435, 4.437, 6.081], [9.903, 0.354, 8.952], [6.114, 7.038, 11.067], [5.652, 0.36, 5.756], [0.051, 3.935, 6.476], [4.472, 3.755, 12.741], [9.838, 3.474, 7.871], [5.291, 2.872, 10.412], [8.956, 8.503, 7.89], [1.661, 0.27, 10.388], [3.131, 0.121, 11.017], [6.255, 2.209, 9.291], [4.578, 7.365, 8.27], [5.369, 8.294, 6.002], [9.338, 4.465, 5.523], [3.162, 8.983, 13.662], [8.583, 6.984, 5.612], [2.973, 9.179, 6.743], [0.161, 2.46, 10.383], [1.333, 9.26, 6.7], [5.412, 1.902, 7.917], [0.899, 4.024, 12.404], [9.041, 8.372, 6.268], [1.756, 0.399, 17.396], [1.845, 1.586, 6.599], [8.583, 9.069, 12.448], [5.596, 4.886, 7.643], [4.863, 2.401, 11.903], [5.856, 9.863, 9.601], [3.397, 1.702, 6.189], [0.585, 8.255, 12.962], [3.217, 5.222, 8.382], [0.969, 8.95, 8.257], [6.674, 5.241, 5.382], [6.479, 7.748, 21.958], [7.412, 2.106, 14.958], [10.435, 6.01, 22.331], [1.192, 5.778, 17.757], [8.076, 9.36, 16.331], [1.035, 2.767, 17.497], [2.377, 9.506, 22.378], [5.182, 9.498, 22.327], [2.696, 4.251, 20.554], [-0.024, 4.262, 20.368], [1.584, 8.144, 16.879], [4.059, 2.744, 15.1], [2.378, 6.0, 22.372], [7.952, 0.752, 20.567], [6.478, 0.749, 21.954], [7.624, 9.502, 22.384], [10.415, 4.264, 18.209], [-0.018, 0.753, 20.371], [0.793, 6.419, 15.039], [10.428, 2.513, 22.322], [2.702, 0.751, 20.563], [6.953, 8.533, 17.78], [5.232, 7.743, 20.369], [7.954, 7.756, 20.573], [3.173, 9.554, 16.803], [2.671, 4.859, 14.487], [5.153, 5.328, 14.788], [5.225, 4.248, 20.362], [2.372, 2.505, 22.373], [3.918, 9.192, 18.609], [5.39, 7.314, 14.474], [8.791, 0.706, 17.064], [2.997, 2.297, 16.959], [-0.016, 7.767, 20.378], [7.172, 7.41, 15.288], [7.948, 4.257, 20.561], [3.816, 6.0, 20.845], [7.619, 2.502, 22.373], [9.066, 6.006, 20.857], [1.228, 4.254, 21.951], [2.519, 6.101, 16.199], [5.231, 0.744, 20.366], [9.868, 9.465, 18.662], [5.181, 5.994, 22.323], [5.262, 7.631, 18.291], [6.293, 5.864, 17.898], [0.146, 7.604, 18.258], [0.452, 8.457, 14.994], [5.177, 2.501, 22.32], [9.289, 6.082, 18.697], [6.956, 10.091, 14.984], [1.234, 7.756, 21.961], [1.228, 0.755, 21.956], [4.161, 7.548, 16.423], [3.817, 9.501, 20.85], [7.624, 5.999, 22.382], [9.062, 2.506, 20.848], [6.314, 3.107, 17.465], [10.434, 9.514, 22.342], [3.812, 2.502, 20.843], [3.833, 2.592, 18.697], [9.068, 4.285, 16.663], [9.579, 9.827, 14.931], [7.98, 2.564, 16.711], [2.127, 9.627, 14.78], [6.474, 4.25, 21.95], [-0.039, 0.864, 18.238], [9.07, 9.506, 20.862], [2.702, 7.754, 20.566], [4.967, 4.343, 18.267], [3.94, 6.092, 18.809], [3.415, 4.392, 16.926], [9.279, 2.551, 18.736], [5.456, 1.032, 14.732], [4.586, 9.364, 14.358], [8.357, 0.467, 13.419], [4.204, 0.695, 16.515], [9.515, 7.773, 16.582], [1.392, 5.921, 13.06], [5.928, 1.476, 12.695], [3.101, 7.361, 13.846], [8.006, 6.172, 16.787]]}, "run_times": ["melt and quench of 2 cells with the learned potential PET-MAD, 64 runs (154 atoms): 1,735 to 4,875 s each on 4 vCPUs (AMD EPYC, Intel Xeon).", "r²SCAN relaxation, 128 runs (154 atoms): 93 to 988 s each on 16 vCPUs (AMD EPYC, Intel Xeon).", "HSE06 single point, 4 runs (154 atoms): 385 to 633 s each on 16 vCPUs (AMD EPYC, Intel Xeon)."]}